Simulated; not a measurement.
{"formula": "Tl3Mn2Br3Cl4", "space_group": "Immm", "property": "relaxed structure and formation energy", "method": {"name": "r²SCAN+U+rVV10 (U = 1.7 eV on Mn)", "program": "our DFT code", "known_error": "On oxides and halides with a U in our tests, it missed measured formation enthalpies by 0.03 eV per atom and volumes by 2% on average. Its competing phases and elements may have used any of our builds. Put on one zero, their energies agreed within 0.13 meV per atom in nine of ten, but about one magnetic run in fifty ended in another state."}, "notes": ["A learned potential took the relaxation's first steps, and DFT finished it. No distortion of lower symmetry was looked for, except any that an order of spins or orbitals brings, so the crystal may be unstable against one.", "The values with spin–orbit coupling rest on a further run, with no atom moved and the spins started along c. All the others leave it out. In our tests on six compounds, our DFT code and VASP differed by 0.01 eV per atom on average in the coupling's effect on the formation energy.", "The hull is built from a list of measured and predicted phases of these elements, in the same method. Most of those were relaxed by a learned potential and then loosely by DFT, which in a few left the potential's cell as it was.", "The energies of the metals with a U, and of O₂, F₂ and Cl₂, each have a shift that is fitted to measured formation enthalpies.", "A label such as Tl1 counts that element's sites, in the structure's order.", "The formation energy is relative to hcp Tl, Mn's fitted energy, solid Br₂ and Cl₂'s fitted energy.", "Our list of phases has no other structure of this formula, so none was compared.", "Its gap is called direct or indirect in the zone of the magnetic cell, which is twice as large as the crystal's primitive cell and folds its bands.", "In our tests on five chlorides and bromides, the gap in r²SCAN with a U was up to 1.5 eV too narrow.", "With spin–orbit coupling a gap in r²SCAN+U+rVV10 is usually too narrow, so it needn't be nearer the real one than the gap without.", "r²SCAN+U+rVV10 can choose the wrong magnetic order, or give one to a crystal that really has none."], "values": {"formation_energy_eV_per_atom": -1.255, "energy_above_hull_meV_per_atom": 49, "band_gap_eV": 3.6, "gap_is_direct": false, "least_direct_gap_eV": 3.74, "density_g_per_cm3": 5.36, "volume_Å3_per_atom": 28.52, "magnetic_order": "antiferromagnetic", "kind_of_order_is_decided_in_this_method": true, "net_moment_μB_per_formula_unit": 0.0, "formation_energy_with_spin_orbit_eV_per_atom": -1.206, "band_gap_with_spin_orbit_eV": 3.29, "dimensions_of_bonding": 3, "is_polar": false, "nearest_neighbours_Å": {"Mn–Cl": 2.45, "Mn–Br": 2.65, "Tl–Cl": 3.11, "Tl–Br": 3.36}, "neighbours": {"Tl1": "8 Br (4 at 3.54 and 4 at 3.62 Å) [distorted TlBr₈ cube]", "Tl2": "7 Cl (1 at 3.11, 2 at 3.42 and 4 at 3.64 Å) and 2 Br at 3.36 Å", "Mn": "3 Cl (1 at 2.45 and 2 at 2.47 Å) and 3 Br (2 at 2.65 and 1 at 2.74 Å) [MnCl₃Br₃ octahedron, angles 86 to 94°]", "Br1 and Br2": "2 Mn at 2.65 to 2.74 Å (171 to 180° apart) and 4 Tl at 3.36 to 3.62 Å", "Cl1": "1 Mn at 2.45 Å and 5 Tl (1 at 3.11 and 4 at 3.64 Å)", "Cl2": "2 Mn at 2.47 Å (175° apart) and 2 Tl at 3.42 Å"}, "lowest_mixture_of_other_formulas": [{"formula": "TlMnCl3", "space_group": "Pnma", "share_of_atoms": 0.556, "formation_energy_eV_per_atom": -1.48, "structure_is_from": "the Materials Project"}, {"formula": "TlMnBr3", "space_group": "Pnma", "share_of_atoms": 0.278, "formation_energy_eV_per_atom": -1.159, "structure_is_by_analogy": true}, {"formula": "TlBr", "space_group": "Pm-3m", "share_of_atoms": 0.167, "formation_energy_eV_per_atom": -0.954, "structure_is_from": "the Materials Project"}], "energy_above_that_mixture_meV_per_atom": 49}, "structure": {"cell": {"a": 4.944, "b": 5.278, "c": 26.233}, "sites": [["Tl", "2a", 0, 0, 0], ["Tl", "4i", 0, 0, 0.1835], ["Mn", "4i", 0, 0, 0.3955], ["Br", "2c", 0.5, 0.5, 0], ["Br", "4j", 0.5, 0, 0.0966], ["Cl", "4i", 0, 0, 0.3019], ["Cl", "4j", 0.5, 0, 0.3995]], "relaxed_in": "r²SCAN+U+rVV10 (U = 1.7 eV on Mn)", "before_relaxation": {"source": "a calculated one from the Alexandria database", "space_group": "Immm", "cell": {"a": 5.013, "b": 5.385, "c": 26.619}, "sites": [["Tl", "2a", 0, 0, 0], ["Tl", "4i", 0, 0, 0.1833], ["Mn", "4i", 0, 0, 0.3953], ["Br", "2c", 0.5, 0.5, 0], ["Br", "4j", 0.5, 0, 0.0973], ["Cl", "4i", 0, 0, 0.3037], ["Cl", "4j", 0.5, 0, 0.399]]}}, "notes_on_the_results": {"notes": ["Through its 8 Br, Tl1 shares faces with 2 Tl, edges with 4 Tl and 8 Mn, and corners with 8 Tl. Through its 2 Br and 7 Cl, Tl2 shares faces with 4 Tl and 4 Mn, edges with 5 Tl, and corners with 6 Tl and 1 Mn. Through its 3 Br and 3 Cl, Mn shares faces with 4 Tl, edges with 4 Tl, and corners with 1 Tl and 5 Mn (Mn–Cl/Br–Mn 171 to 180°).", "Occupations of the d shells' natural orbitals, out of 1 for each spin, with U = 1.7 eV on Mn: Mn, majority 1.00 × 3, 0.99 × 2 and minority 0.11, 0.10, 0.03 × 3."]}, "run_times": {"relaxation_and_ground_state": ["The learned potential PET-OMat, first guess at the structure, which DFT may not use (12 atoms): 17 s on 4 vCPUs (AMD EPYC).", "Our DFT code, r²SCAN+U+rVV10 single point, 7 runs (12 atoms, spin-polarised): from 11 s (25 k-points, light settings) to 17 s (60 k-points, light settings) on 4 vCPUs (Intel Xeon), summing to 1.7 min.", "Our DFT code, r²SCAN+U+rVV10 single point, 8 runs (24 atoms, spin-polarised, light settings): from 8 s (24 k-points) to 17 s (32 k-points) on 16 vCPUs (Intel Xeon), summing to 97 s.", "Our DFT code, r²SCAN+U+rVV10 relaxation, 3 runs (spin-polarised): from 15 s (12 atoms, 25 k-points, 7 steps) to 33 s (24 atoms, 60 k-points, 5 steps) on 16 vCPUs (Intel Xeon), summing to 66 s.", "Our DFT code, r²SCAN+U+rVV10 single point with band energies, 4 runs (24 atoms, spin-polarised): from 28 s (10 k-points, bands at 13 k-points) to 70 s (60 k-points, bands at 56 k-points) on 16 vCPUs (Intel Xeon), summing to 3.4 min.", "Our DFT code, r²SCAN+U+rVV10+SOC single point with band energies, 2 runs (24 atoms, 10 k-points): 27 s (bands at 13 k-points) and 70 s (with a search for the band edges over many further k-points) on 16 vCPUs.", "Together these used 2.2 vCPU-hours."]}}